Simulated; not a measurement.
{"formula": "HgAl2S4", "space_group": "Fd-3m", "property": "lattice thermal conductivity", "of": {"temperature_K": 300}, "method": {"name": "the phonons' Boltzmann equation with three-phonon, four-phonon and isotope scattering, and wave-like tunnelling between branches, on forces from r²SCAN", "program": "The DFT code, phono3py 4.13 and FourPhonon 1.3, with our own scripts for the force constants", "known_error": "In our test of r²SCAN near 300 K on 44 crystals that are bonded in three dimensions, it lay typically 13% above single crystals' measured values and 50% above polycrystals', and one in ten was off by a factor of 2."}, "notes": ["The crystal is taken as perfectly ordered, and any mixing of its elements on one kind of site, as in a solid solution, would usually lower the conductivity, and greatly if their masses differ widely.", "The conductivity is a mean over directions, for the perfect lattice as it is at 0 K, whether or not that survives to this temperature.", "The force constants were fitted to the forces in 44 randomly displaced supercells, with Born charges found by perturbation theory with r²SCAN.", "The strongest bonds set the cubic forces' share, which says little of a loosely held atom.", "The carriers' medians are weighted by the heat that each mode carries, and that of the free path needn't be the product of the other two. These medians follow whichever modes still carry the heat, so more scattering can raise them.", "Branches are counted from the lowest at each wavevector.", "The phonons' mesh has 729 wavevectors, and a listed mode's share of the heat is that of all its equivalent wavevectors together. The modes nearest Γ also stand for the longer waves that the mesh misses, so their shares, and those of the lowest frequencies, depend on the mesh.", "Tunnelling between branches is in the conductivity, and is left out of the shares of the heat and of the medians.", "Wavevectors q are in the reciprocal axes of the conventional cell.", "The values leave out spin–orbit coupling.", "The remaining notes are on the crystal's structure and ground state.", "A real form can lie above another if it is made at high pressure or temperature. DFT can also misrank two forms, as r²SCAN puts rutile above anatase, and hcp Co above bcc.", "The gap in r²SCAN is typically 20 to 30% too narrow, by our tests."], "caution": "The crystal's structure or ground state is in some doubt; see the notes after the results.", "values": {"conductivity_W_per_m_K": 3.6, "isotopically_pure_conductivity_W_per_m_K": 3.6, "conductivity_in_100_nm_grains_W_per_m_K": 2.7, "frequency_below_which_heat_is_carried_in_100_nm_grains_cm-1": {"50%": 133, "90%": 242}, "percent_of_heat_by_the_lowest_three_branches_in_100_nm_grains": 34, "lattice_thermal_diffusivity_mm2_per_s": 1.9, "isochoric_heat_capacity_MJ_per_m3_K": 1.86, "heat_carriers": {"median_free_path_nm": 12, "median_speed_km_per_s": 2.5, "median_lifetime_ps": 6.3, "percent_of_heat_capacity_that_carries_half_the_heat": 2.0}, "frequency_below_which_heat_is_carried_cm-1": {"50%": 53, "90%": 226}, "percent_of_heat_by_frequency_cm-1": {"0 to 50": 49, "50 to 100": 6, "100 to 150": 15, "150 to 200": 17, "200 to 250": 8, "250 to 300": 3, "over 300": 3}, "percent_of_heat_by_branch": {"1": 18, "2": 16, "3": 17, "4": 0, "5": 0, "6": 0, "7 to 42": 48}, "modes_that_carry_the_most_heat": [{"branch": 3, "at": "q = (1/9, 1/9, 1/9)", "equivalent_wavevectors": 8, "frequency_cm-1": 34, "speed_km_per_s": 4.6, "lifetime_ps": 50, "percent_of_heat": 10.0}, {"branch": 3, "at": "q = (2/9, 0, 0)", "equivalent_wavevectors": 6, "frequency_cm-1": 33, "speed_km_per_s": 4.1, "lifetime_ps": 43, "percent_of_heat": 4.7}, {"branch": 2, "at": "q = (2/9, 0, 0)", "equivalent_wavevectors": 6, "frequency_cm-1": 23, "speed_km_per_s": 2.8, "lifetime_ps": 69, "percent_of_heat": 3.5}, {"branch": 1, "at": "q = (2/9, 0, 0)", "equivalent_wavevectors": 6, "frequency_cm-1": 23, "speed_km_per_s": 2.8, "lifetime_ps": 69, "percent_of_heat": 3.5}, {"branch": 1, "at": "q = (1/3, 1/9, 1/9)", "equivalent_wavevectors": 24, "frequency_cm-1": 29, "speed_km_per_s": 2.5, "lifetime_ps": 25, "percent_of_heat": 3.1}, {"branch": 2, "at": "q = (1/9, 1/9, 1/9)", "equivalent_wavevectors": 8, "frequency_cm-1": 15, "speed_km_per_s": 2.2, "lifetime_ps": 64, "percent_of_heat": 3.0}, {"branch": 1, "at": "q = (1/9, 1/9, 1/9)", "equivalent_wavevectors": 8, "frequency_cm-1": 15, "speed_km_per_s": 2.2, "lifetime_ps": 64, "percent_of_heat": 3.0}, {"branch": 2, "at": "q = (2/9, 2/9, 0)", "equivalent_wavevectors": 12, "frequency_cm-1": 31, "speed_km_per_s": 2.4, "lifetime_ps": 39, "percent_of_heat": 2.5}], "heat_capacity_weighted_anharmonic_linewidth_percent_of_frequency": 2.3, "cubic_forces_at_classical_thermal_displacements_percent_of_harmonic": 17, "four_phonon_percent_of_heat_carrying_phonons_scattering": 9, "tunnelling_percent_of_conductivity": 12}, "structure": {"origin_choice": 2, "cell": {"a": 10.318}, "sites": [["Hg", "8a", 0.125, 0.125, 0.125], ["Al", "16d", 0.5, 0.5, 0.5], ["S", "32e", 0.265, 0.265, 0.265]], "relaxed_in": "r²SCAN", "starting_structure": "a calculated one from the Materials Project"}, "ground_state": {"method": "r²SCAN", "program": "dft", "energy_above_hull_meV_per_atom": 19, "magnetic_order": "none"}, "notes_on_the_results": {"notes": ["The conductivity would be 9% higher without four-phonon scattering, and 1% higher in the relaxation-time approximation.", "Our own correction for the longest sound waves, which phono3py's mesh samples poorly, gives 11% of the conductivity.", "The grains' walls are taken to scatter every phonon. The conductivity in grains includes 0.42 W/(m K) of tunnelling, which was calculated again with the walls' scattering added to the modes' widths.", "Tunnelling isn't calculated again for the mean values without four-phonon scattering and with one isotope of each element, but is held at 0.45 W/(m K).", "By the fitted force constants, the lowest optical mode at Γ is 66 cm⁻¹, with 97% of its kinetic energy on Hg; and the lowest mode of the waves that double the cell, at L, is 43 cm⁻¹, moving the atoms mostly across the wavevector, with 79% of its kinetic energy on Hg and 14% on S. A mode can be low because its atoms are heavy, so these shares needn't show which atom is held most loosely.", "A separate calculation of its harmonic spectrum, by frozen waves, found no imaginary mode at its own wavevectors.", "The remaining notes are on the crystal's structure and ground state.", "The crystal lies 19 meV per atom above another structure of this formula, a measured one (COD 1537365) in space group I-4."]}, "run_times": {"this_property": ["Drawing of randomly displaced supercells: 1 s on 4 vCPUs (AMD EPYC).", "r²SCAN single point, 48 runs: from 6 s (42 atoms, 9 k-points) to 20 s (42 atoms, 32 k-points) on 16 vCPUs (AMD EPYC), summing to 9.6 min.", "r²SCAN DFPT permittivity and Born charges with their ground state (14 atoms, 4×4×4 k-mesh, further k-points of its own for the field's response): 14 s on 16 vCPUs (AMD EPYC).", "phono3py and FourPhonon, phonon Boltzmann transport with three-phonon scattering and randomly sampled four-phonon processes, after a fit of force constants to given forces (14 atoms, 729 three-phonon q-points): 97 s on 16 vCPUs (AMD EPYC).", "Together these used 3.0 vCPU-hours."]}}